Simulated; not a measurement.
{"material": "P4/nmm ZrSiSe(001) on I4/mmm ZrH₂(101)", "family": "joints between two conductors", "design": {"substrate": "ZrH2", "film": "ZrSiSe", "fit": 1}, "method": "One abrupt interface between two stoichiometric slabs in vacuum, at 0 K, with the film strained to the substrate. Indices are on the axes of each space group's standard setting. Each crystal was relaxed beforehand in r²SCAN+rVV10 in VASP. The learned potential PET-MAD ranked its faces and endings, and with D3 chose the arrangement, and but for magnetic metals and some other magnets set the film's thinning and inner displacements and each slab's far face, which DFT holds as they are. r²SCAN+rVV10 in our DFT code (PAW, 480 eV, dipole correction) relaxed up to 6 Å on each side of the interface, and the same atoms of each slab alone, for up to three pairs of endings. The values are those of the pair with the highest work of separation less the cost of its two cuts, which is the potential's less what the bare slabs gain in DFT.", "check_against_measurements": {"summary": "The works were compared with published values for 30 pairs. The 6 pairs of solid elements, whose values rest on estimated surface energies, were 0.27 J/m² off (root mean square), but the 24 of a metal on a carbide, nitride or boride, mostly measured as liquid drops and then raised by 28% (the median by which the solid metals' calculated surface energies exceed their liquids' measured surface tensions), were 1.3 J/m² too high on average, and their differences hardly beat predicting none (1.15 against 1.26 J/m²). The work functions of 41 faces, nearly all of elements, were 0.31 eV off, and 0.11 eV too low on average. Works between other compounds, and the distance, are unchecked. About a fifth of the library was added after this comparison: most of its magnets, ordered alloys and semimetals, every crystal of over 24 atoms, and those with Pr, Nd or a noble gas.", "properties": {"work of separation": {"bar": "missed, with an error in a change of 1.18 J/m², against a bar of 0.45 and 1.44 for predicting no change", "least_change_taken_as_resolved": "1.45 J/m²"}, "contact potential": {"bar": "missed, with an error in a change of 0.41 eV, against a bar of 0.30 and 0.82 for predicting no change", "least_change_taken_as_resolved": "0.45 eV"}}}, "warnings": ["Nothing tests how far the two crystals would react in time, or whether this interface could be grown. Other faces, endings or oxygen contents can give very different values."], "caution": "Some of these results are doubtful; see the notes after them.", "substrate": {"formula": "ZrH2", "space_group": "I4/mmm", "lattice_lengths_A": [3.508, 3.508, 4.443], "face": "(101)", "cells_in_the_ending": 1, "outer_planes_before_relaxing": "H, Zr at 0.7 Å, H at 1.4 Å, H at 2.8 Å", "on_the_relaxed_bare_face": "each element's outermost atom lies at a depth of 0.0 Å for H and 0.9 Å for Zr", "bare_work_function_eV": 3.81}, "film": {"formula": "ZrSiSe", "space_group": "P4/nmm", "lattice_lengths_A": [3.61, 3.61, 8.538], "face": "(001)", "cells_in_the_ending": 1, "outer_planes_before_relaxing": "Se, Zr at 1.0 Å", "on_the_relaxed_bare_face": "each element's outermost atom lies at a depth of 0.0 Å for Se, 1.1 Å for Zr and 3.2 Å for Si", "note": "The lattice lengths are the unstrained crystal's, and the bare levels the strained film's.", "bare_work_function_eV": 4.89}, "fit": "3 cells of ZrSiSe(001) on 4 of ZrH₂(101), with [100] along [010], in 39.7 Å² and 84 atoms; the film is strained by +4.6% and −2.8% in the plane and −1.2% along its normal", "values": {"work_of_separation_J_per_m2": 0.91, "shortest_distance_across_A": 2.66, "contact_potential_eV": 1.08}, "standard_errors": {}, "definitions": {"work_of_separation_J_per_m2": "The energy to part the interface into two relaxed slabs, with the film still strained.", "shortest_distance_across_A": "The shortest distance between an atom of the substrate and one of the film.", "contact_potential_eV": "The film's work function less the substrate's, on the bare faces that join."}, "search": ["the learned potential PET-MAD, with D3's dispersion, relaxed 32 placings, and has a work of separation of 1.26 J/m² for this one", "ZrH₂ ends, before relaxing and in one cell of its face, in H, Zr at 0.7 Å, H at 1.4 Å, H at 2.8 Å", "ZrSiSe ends, before relaxing and in one cell of its face, in Se, Zr at 1.0 Å"], "other_endings": [], "bonding": "shortest distance across 2.66 Å (Se–H, the film's atom first); contacts within 1.17 times their covalent radii and 0.7 Å of both atoms' shortest: Se–Zr 17.6 per nm² at 2.68–3.08 Å, Zr–Zr 2.5 per nm² at 3.69 Å", "structure": {"cell_A": [[1.848, 2.982, 0.0], [-9.625, 5.964, 0.0], [0.0, 0.0, 40.32]], "symbols": "H Zr H H Zr H H Zr H H Zr H H Zr H H Zr H H Zr H H Zr H H Zr H H Zr H H Zr H H Zr H H Zr H H Zr H H Zr H H Zr H Se Zr Si Si Zr Se Se Zr Si Si Zr Se Se Zr Si Si Zr Se Se Zr Si Si Zr Se Se Zr Si Si Zr Se Se Zr Si Si Zr Se", "substrate_atoms": 48, "positions_from_the_learned_potential_A": [[-3.88, 4.47, 6.93], [-5.52, 5.48, 7.8], [-2.38, 3.53, 8.46], [-5.74, 5.62, 9.83], [-2.6, 3.67, 10.58], [-4.27, 4.7, 11.27], [-2.77, 3.79, 12.64], [-4.42, 4.81, 13.34], [-6.06, 5.83, 14.15], [-4.53, 4.89, 15.44], [-4.68, 2.93, 16.15], [-2.93, 3.91, 16.51], [-7.21, 4.47, 6.93], [-7.0, 8.46, 7.8], [-3.87, 6.52, 8.46], [-7.22, 8.6, 9.83], [-4.08, 6.65, 10.58], [-5.75, 7.69, 11.27], [-6.07, 3.76, 12.65], [-7.71, 4.78, 13.34], [-9.37, 5.82, 14.1], [-7.76, 4.83, 15.47], [-6.16, 5.9, 16.26], [-6.34, 3.95, 16.61], [-8.69, 7.45, 6.93], [-0.7, 2.5, 7.8], [-7.2, 6.52, 8.46], [-0.93, 2.63, 9.83], [-7.41, 6.65, 10.58], [0.55, 1.72, 11.27], [-7.55, 6.74, 12.66], [0.41, 1.81, 13.3], [-1.24, 2.84, 13.95], [0.34, 1.88, 15.44], [-9.4, 5.85, 16.2], [-7.75, 6.89, 15.6], [-2.4, 1.49, 6.93], [-2.19, 5.48, 7.8], [0.95, 3.53, 8.46], [-2.41, 5.62, 9.83], [0.73, 3.67, 10.58], [-0.94, 4.7, 11.27], [-1.27, 0.79, 12.64], [-2.95, 1.84, 13.29], [-4.57, 2.85, 14.08], [-3.02, 1.89, 15.4], [-1.3, 2.89, 16.01], [-1.45, 0.92, 16.65], [-0.72, 0.47, 33.39], [-7.82, 6.93, 32.28], [0.2, 1.96, 30.15], [-8.74, 5.44, 30.12], [-0.72, 0.47, 27.99], [-7.81, 6.93, 26.98], [-0.72, 0.47, 24.86], [-7.82, 6.93, 23.85], [0.21, 1.96, 21.75], [-8.73, 5.43, 21.69], [-0.72, 0.47, 19.65], [-7.88, 6.97, 18.39], [-7.14, 4.44, 33.39], [-4.61, 4.94, 32.28], [-6.21, 5.93, 30.15], [-5.53, 3.45, 30.12], [-7.13, 4.44, 27.99], [-4.61, 4.94, 26.98], [-7.14, 4.45, 24.86], [-4.61, 4.94, 23.85], [-6.21, 5.94, 21.69], [-5.54, 3.46, 21.69], [-7.15, 4.45, 19.56], [-4.55, 4.9, 18.45], [-3.93, 2.45, 33.39], [-1.4, 2.95, 32.28], [-3.0, 3.95, 30.15], [-2.32, 1.46, 30.12], [-3.93, 2.46, 27.99], [-1.4, 2.95, 26.98], [-3.93, 2.46, 24.86], [-1.4, 2.96, 23.85], [-3.01, 3.95, 21.75], [-2.32, 1.46, 21.73], [-3.93, 2.46, 19.65], [-1.4, 2.96, 18.69]], "relaxed_positions_A": [[-3.88, 4.47, 6.93], [-5.52, 5.48, 7.8], [-2.38, 3.53, 8.46], [-5.74, 5.62, 9.83], [-2.6, 3.67, 10.58], [-4.27, 4.7, 11.27], [-2.79, 3.8, 12.63], [-4.46, 4.84, 13.35], [-6.09, 5.84, 14.13], [-4.54, 4.89, 15.41], [-4.69, 2.92, 16.1], [-2.96, 3.92, 16.57], [-7.21, 4.47, 6.93], [-7.0, 8.46, 7.8], [-3.87, 6.52, 8.46], [-7.22, 8.6, 9.83], [-4.08, 6.65, 10.58], [-5.75, 7.69, 11.27], [-6.1, 3.79, 12.65], [-7.75, 4.81, 13.38], [-9.4, 5.83, 14.09], [-7.75, 4.82, 15.48], [-6.14, 5.89, 16.3], [-6.32, 3.93, 16.64], [-8.69, 7.45, 6.93], [-0.7, 2.5, 7.8], [-7.2, 6.52, 8.46], [-0.93, 2.63, 9.83], [-7.41, 6.65, 10.58], [0.55, 1.72, 11.27], [-7.57, 6.76, 12.68], [0.37, 1.84, 13.33], [-1.27, 2.86, 13.96], [0.32, 1.88, 15.46], [-9.37, 5.83, 16.23], [-7.73, 6.87, 15.69], [-2.4, 1.49, 6.93], [-2.19, 5.48, 7.8], [0.95, 3.53, 8.46], [-2.41, 5.62, 9.83], [0.73, 3.67, 10.58], [-0.94, 4.7, 11.27], [-1.28, 0.8, 12.64], [-2.98, 1.85, 13.29], [-4.61, 2.86, 14.04], [-3.04, 1.9, 15.37], [-1.35, 2.92, 16.04], [-1.44, 0.91, 16.69], [-0.72, 0.46, 33.46], [-7.82, 6.92, 32.35], [0.21, 1.95, 30.22], [-8.74, 5.43, 30.19], [-0.71, 0.46, 28.06], [-7.81, 6.92, 27.05], [-0.72, 0.46, 24.93], [-7.81, 6.92, 23.93], [0.22, 1.95, 21.82], [-8.72, 5.43, 21.75], [-0.72, 0.46, 19.72], [-7.91, 6.99, 18.43], [-7.14, 4.44, 33.46], [-4.61, 4.93, 32.35], [-6.21, 5.93, 30.22], [-5.53, 3.44, 30.19], [-7.13, 4.44, 28.06], [-4.6, 4.94, 27.05], [-7.13, 4.44, 24.93], [-4.6, 4.94, 23.93], [-6.21, 5.93, 21.75], [-5.54, 3.45, 21.73], [-7.14, 4.45, 19.63], [-4.54, 4.9, 18.47], [-3.93, 2.45, 33.46], [-1.4, 2.95, 32.35], [-3.0, 3.94, 30.22], [-2.32, 1.46, 30.19], [-3.92, 2.45, 28.06], [-1.4, 2.95, 27.05], [-3.92, 2.45, 24.93], [-1.4, 2.95, 23.93], [-3.01, 3.95, 21.8], [-2.32, 1.46, 21.79], [-3.9, 2.44, 19.68], [-1.37, 2.93, 18.72]], "largest_force_eV_per_A": 0.069}, "notes_on_the_results": {"warnings": ["ZrSiSe has few states at its Fermi level, which its faces, strain or doping can therefore move, and it's calculated without spin–orbit coupling."]}, "run_times": ["structure search with the learned potential PET-MAD and D3 (84 atoms): 177 s on 16 vCPUs (AMD EPYC).", "r²SCAN+rVV10 relaxation of a slab in our DFT code, 3 runs (36 to 84 atoms): 35 to 101 s each on 16 vCPUs (AMD EPYC).", "r²SCAN+rVV10 single point of a slab in our DFT code, 3 runs (36 to 84 atoms): 74 to 344 s each on 16 vCPUs (AMD EPYC)."]}